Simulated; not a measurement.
{"formula": "La6Co2Sn", "space_group": "Immm", "property": "relaxed structure and formation energy", "method": {"name": "r²SCAN", "program": "dft", "known_error": "On alloys and other crystals with few anions or none in our tests, it missed measured formation enthalpies by 0.05 eV per atom and volumes by 1.5% on average. Its competing phases and elements may have used any of our builds. Put on one zero, their energies agreed within 0.13 meV per atom in nine of ten, but about one magnetic run in fifty ended in another state."}, "notes": ["A learned potential took the relaxation's first steps, and DFT finished it. No distortion of lower symmetry was looked for, except any that an order of spins or orbitals brings, so the crystal may be unstable against one.", "The values with spin–orbit coupling rest on a further run, with no atom moved. All the others leave it out.", "The hull is built from a list of measured and predicted phases of these elements, in the same method. Most of those were relaxed by a learned potential and then loosely by DFT, which in a few left the potential's cell as it was.", "In our tests the cohesive energies of 22 transition metals missed by 0.4 eV per atom on average, and a compound carries its elements' errors in proportion.", "The states at the Fermi level are averaged over about 0.1 eV.", "A label such as La1 counts that element's sites, in the structure's order.", "The formation energy is relative to double hcp La, ferromagnetic fcc Co (lower in r²SCAN than its usual form) and grey Sn.", "Our list of phases has no other structure of this formula, so none was compared.", "r²SCAN puts the magnetic metals Cr, Fe and Co too low in energy beside many of their compounds, so one that has been made can seem unstable, most of all where that element is among its competing phases. In our tests, the formation energies of CoSb, Co₂P, Zr₂Co, HfCo₂, FeGe, FeSi and Cr₃Si lay about 0.1 to 0.2 eV per atom above measured ones, but those of Pt's alloys with Cr or Fe (CrPt₃, FePt, FePt₃ and Fe₃Pt) lay about as far below. r²SCAN puts grey tin, the reference for Sn, about 0.1 eV per atom too far below white tin, the metal (against the real difference in Mehl et al., arXiv:2010.07168). So a metal's formation energy can be about 0.1 eV too high for each Sn atom, as our fit to measured intermetallics also finds, with a wide scatter. That changes its energy above the hull only where elemental Sn is a competing phase."], "values": {"formation_energy_eV_per_atom": -0.241, "energy_above_hull_meV_per_atom": 54, "cohesive_energy_eV_per_atom": 4.27, "band_gap_eV": 0.0, "states_at_fermi_level_per_eV_per_atom": 0.5, "unenhanced_sommerfeld_coefficient_mJ_per_K2_per_mol_of_atoms": 1.18, "density_g_per_cm3": 6.75, "volume_Å3_per_atom": 29.26, "magnetic_order": "none", "formation_energy_with_spin_orbit_eV_per_atom": -0.242, "band_gap_with_spin_orbit_eV": 0.0, "states_at_fermi_level_with_spin_orbit_per_eV_per_atom": 0.5, "dimensions_of_bonding": 3, "is_polar": false, "nearest_neighbours_Å": {"La–Co": 2.46, "Co–Sn": 2.87, "La–Sn": 3.2}, "neighbours": {"La1": "2 Co at 2.46 and 3.39 Å, 2 Sn at 3.20 and 3.68 Å and 8 La at 3.61 to 3.85 Å", "La2": "1 Co at 2.56 Å, 10 La at 3.45 to 4.06 Å and 1 Sn at 3.46 Å [2 more Co at 3.46 Å]", "La3": "3 Co (1 at 3.03 and 2 at 3.06 Å), 2 Sn at 3.36 and 3.94 Å and 10 La at 3.60 to 4.06 Å", "Co1": "4 La (2 at 2.46 and 2 at 3.03 Å, the nearest two 146° apart) and 1 Sn at 2.87 Å", "Co2": "8 La (2 at 2.56, 4 at 3.06 and 2 at 3.39 Å, the nearest two 85° apart) and 1 Co at 3.31 Å", "Sn1": "12 La (4 at 3.46, 4 at 3.68 and 4 at 3.94 Å) [icosahedron]", "Sn2": "2 Co at 2.87 Å (180° apart) and 8 La (4 at 3.20 and 4 at 3.36 Å)"}, "lowest_mixture_of_other_formulas": [{"formula": "La5CoSn2", "space_group": "Pbam", "share_of_atoms": 0.444, "formation_energy_eV_per_atom": -0.593, "structure_is_by_analogy": true}, {"formula": "La4Co", "space_group": "I4_1/amd", "share_of_atoms": 0.37, "formation_energy_eV_per_atom": -0.05, "structure_is_from": "Alexandria"}, {"formula": "LaCo", "space_group": "P6_3/mmc", "share_of_atoms": 0.185, "formation_energy_eV_per_atom": -0.07, "structure_is_from": "our own calculations"}], "energy_above_that_mixture_meV_per_atom": 54}, "structure": {"cell": {"a": 9.36, "b": 10.558, "c": 10.66}, "sites": [["La", "8l", 0, 0.2953, 0.2209], ["La", "8m", 0.1842, 0, 0.1678], ["La", "8n", 0.3026, 0.3294, 0], ["Co", "4g", 0, 0.2281, 0], ["Co", "4i", 0, 0, 0.3449], ["Sn", "2b", 0, 0.5, 0.5], ["Sn", "2d", 0.5, 0, 0.5]], "relaxed_in": "r²SCAN", "before_relaxation": {"source": "a calculated one from the Alexandria database", "space_group": "Immm", "cell": {"a": 9.434, "b": 10.441, "c": 10.675}, "sites": [["La", "8l", 0, 0.2969, 0.2256], ["La", "8m", 0.184, 0, 0.1664], ["La", "8n", 0.3012, 0.3283, 0], ["Co", "4g", 0, 0.2238, 0], ["Co", "4i", 0, 0, 0.3542], ["Sn", "2b", 0, 0.5, 0.5], ["Sn", "2d", 0.5, 0, 0.5]]}}, "notes_on_the_results": {"notes": ["No lower state came from starting with parallel or opposed spins."]}, "run_times": {"relaxation_and_ground_state": ["The learned potential PET-OMat, first guess at the structure, which DFT may not use (18 atoms): 11 s on 4 vCPUs (AMD EPYC).", "r²SCAN single point, 3 runs (18 atoms): from 27 s (96 k-points, light settings) to 81 s (3×3×3 k-mesh, spin-polarised) on 4 vCPUs, summing to 2.6 min.", "r²SCAN single point, 8 runs: from 29 s (18 atoms, 192 k-points) to 2.1 min (36 atoms, 48 k-points, spin-polarised, light settings) on 16 vCPUs, summing to 10 min.", "r²SCAN relaxation (18 atoms, 72 k-points, 9 steps): 64 s on 16 vCPUs (Intel Xeon).", "r²SCAN single point with band energies (18 atoms, 96 k-points, bands at 107 k-points): 76 s on 16 vCPUs (Intel Xeon).", "r²SCAN single point with density of states (18 atoms, 32 k-points, 256-point k-mesh for the density of states): 33 s on 16 vCPUs (Intel Xeon).", "r²SCAN+SOC single point with density of states (18 atoms, 32 k-points, 256-point k-mesh for the density of states): 66 s on 16 vCPUs (AMD EPYC).", "Together these used 4.0 vCPU-hours."]}}